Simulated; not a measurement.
{"formula": "Mn2Ni5Pt", "space_group": "Pbam", "property": "magnetic ground state among collinear orders", "method": {"name": "r²SCAN", "program": "dft", "known_error": "On metals of V to Ni other than oxides and halides in our tests, it told rightly whether a magnet has a net moment or is an antiferromagnet in 82 of 96, made strong magnets' net moments 14% too large on average, and gave moments to 13 of 22 that have no magnetic order. Its competing phases and elements may have used any of our builds. Put on one zero, their energies agreed within 0.13 meV per atom in nine of ten, but about one magnetic run in fifty ended in another state."}, "notes": ["The moments are spins alone, and a site's is that within a sphere whose radius is about 0.4 of its atom's shortest bond.", "A label such as Ni1 counts that element's sites, in the structure's order.", "The values with spin–orbit coupling rest on a further run, with no atom moved and the spins started along c. All the others leave it out.", "Moments that are too large can reverse the polarisation's sign, as they do in iron.", "In our tests r²SCAN made most magnetic metals' net moments too large, a few by over half. A weak moment can be several times too large, and even a large one may not be real."], "caution": "Some of these results are doubtful; see the notes after them.", "values": {"magnetic_order": "ferromagnetic", "kind_of_order_is_decided_in_this_method": true, "net_moment_μB_per_formula_unit": 11.02, "magnetisation_T": 1.35, "site_moments_μB": {"Mn": 3.62, "Ni1": 0.77, "Ni2": 0.76, "Ni3": 0.79, "Pt": 0.26}, "spin_polarisation_at_fermi_level_percent": -32, "with_spin_orbit": {"sizes_of_spin_moments_μB": {"Mn": 3.62, "Ni": 0.78, "Pt": 0.26}, "net_spin_moment_μB_per_formula_unit": 11.06}, "without_it_on_the_same_k_points": {"sizes_of_spin_moments_μB": {"Mn": 3.62, "Ni": 0.78, "Pt": 0.27}, "net_spin_moment_μB_per_formula_unit": 11.11}, "list_of_orders": [{"order": "parallel spins", "energy_meV_per_magnetic_atom": 0}, {"order": "spins opposed in none of the Mn–Mn pairs at 3.56 Å, 1/3 at 3.62 Å and none at 3.75 Å", "energy_meV_per_magnetic_atom": 45}, {"order": "spins opposed in none of the Mn–Mn pairs at 3.56 Å, 1/3 at 3.62 Å and all at 3.75 Å", "energy_meV_per_magnetic_atom": 58}, {"order": "spins opposed in half of the Mn–Mn pairs at 3.56 Å, 1/6 at 3.62 Å and half at 3.75 Å", "energy_meV_per_magnetic_atom": 73}, {"order": "spins opposed in all of the Mn–Mn pairs at 3.56 Å, none at 3.62 Å and none at 3.75 Å", "energy_meV_per_magnetic_atom": 88}]}, "structure": {"cell": {"a": 5.125, "b": 10.243, "c": 3.622}, "sites": [["Mn", "4g", 0.2406, 0.1293, 0], ["Ni", "2b", 0, 0, 0.5], ["Ni", "4g", 0.2456, 0.8722, 0], ["Ni", "4h", -0.003, 0.2477, 0.5], ["Pt", "2d", 0, 0.5, 0.5]], "relaxed_in": "r²SCAN", "starting_structure": "a calculated one from the Alexandria database"}, "ground_state": {"method": "r²SCAN", "program": "dft", "energy_above_hull_meV_per_atom": 18}, "notes_on_the_results": {"notes": ["By their coarse meshes of k-points, the list's energies can be several meV off.", "The polarisation is averaged over about 0.1 eV, and is negative since it favours the minority spin.", "This is the lowest state found from 16 collinear starts. The list's distances and energies, per Mn or Ni atom, are from rougher runs with fewer k-points, on the structure relaxed from parallel spins. With the two compared states relaxed and with the full k-points, the best other state of short period (spins opposed in none of the pairs at 3.56 Å, 2/3 at 3.62 Å and none at 3.75 Å) lies 87 meV per Mn or Ni atom higher. An order that turns over less often, as with two layers up and two down, or unevenly, as with one spin in four, lies closer to parallel spins, at +45 meV per Mn or Ni atom in the rougher runs, but isn't counted as the best other state. At least one more order whose period is longer than the shortest in its direction lies closer too, and isn't counted either. The list leaves out further states, from +82 up."]}}